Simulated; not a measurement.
{"formula": "Mn2SiO4", "space_group": "P2_12_12_1", "property": "sound speeds, the Debye temperature, and rough estimates of the thermal conductivity", "method": {"name": "Christoffel's equation for sound, starting from the crystal as relaxed in rVV10", "program": "VASP 6.6.1", "run_in": "rVV10", "by_quantity": ["Debye temperature, longitudinal speed of sound, transverse speed of sound: rVV10, from the elastic constants"], "in_general": "The elastic constants, from strained cells in the ground state's own method, give the speeds and the Debye temperature. Cahill's model gives the conductivity of a glass, and Slack's formula a rough one for the crystal, with no scattering calculated and the anharmonicity guessed from Poisson's ratio. In our test on 51 measured crystals, with r²SCAN's elastic constants, Slack's was typically off by a factor of 2.6, either way. The ground state's own program gives the stresses. Our own scripts fit the elastic constants to them, and apply the published formulas."}, "structure": {"cell": {"a": 4.956, "b": 6.271, "c": 10.766}, "sites": [["Mn", "4a", 0.0077, 0.0413, 0.0363], ["Mn", "4a", 0.0112, 0.1937, 0.7182], ["Si", "4a", 0.057, 0.536, 0.1494], ["O", "4a", 0.1834, 0.7559, 0.0867], ["O", "4a", 0.1867, 0.3338, 0.0708], ["O", "4a", 0.2086, 0.5337, 0.2891], ["O", "4a", 0.2263, 0.9723, 0.8404]], "relaxed_in": "rVV10", "starting_structure": "a measured one from the Crystallography Open Database"}, "values": {"longitudinal_sound_speed_of_a_polycrystal_in_km/s": 5.5, "shear_sound_speed_of_a_polycrystal_in_km/s": 2.91, "Debye_mean_of_the_sound_speeds_in_km/s": 3.2, "highest_sound_speed_in_any_direction_in_km/s": 6.7, "lowest_sound_speed_in_any_direction_in_km/s": 2.52, "acoustic_impedance_of_a_polycrystal_in_MRayl": 22.1, "Debye_temperature_from_the_elastic_constants_in_K": 417, "least_lattice_thermal_conductivity_at_300_K_by_Cahill's_model_in_W/(m_K)": 1.05, "lattice_thermal_conductivity_at_300_K_by_Slack's_formula_in_W/(m_K)": 1.6}, "notes_on_the_results": {"notes": ["Sound, from the elastic constants by VASP's rVV10: in a polycrystal 5.50 km/s lengthwise and 2.91 in shear, from a bulk modulus of 76.1 GPa, a shear modulus of 33.9 GPa and a density of 4.01 g/cm³. Its acoustic impedance is 22.1 MRayl.", "The three waves' speeds in km/s are 6.51, 2.92 and 2.80 along a; 6.70, 2.80 and 2.52 along b; 4.41, 2.92 and 2.52 along c. Over all directions they range from 2.52 to 6.70.", "Debye temperature: 417 K, from a mean speed of 3.20 km/s, which is over the single crystal's directions and weights the slowest waves most.", "Cahill's model gives 1.05 W/(m K) at 300 K for the conductivity that its lattice would have as a glass, which is roughly the least that it could have.", "Slack's formula gives 1.6 W/(m K) at 300 K, for 28 atoms in the primitive cell and a Grüneisen parameter of 1.81, which is only guessed from Poisson's ratio, 0.31. No scattering of phonons was calculated."]}, "run_times": {"this_calculation": ["The learned potential PET-OMat, finite-difference Hessian to precondition DFT's relaxation, 7 runs (28 atoms): 11 to 16 s each on 4 vCPUs (Intel Xeon), summing to 1.7 min.", "VASP, rVV10 relaxation in a fixed cell for the elastic constants, 7 runs (28 atoms, 60 k-points, spin-polarised): from 22 min (3 steps) to 43 min (5 steps) on 32 vCPUs, summing to 3.8 h.", "Together these used 123 vCPU-hours."]}}